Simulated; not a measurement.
{"formula": "ZnCr2O4", "space_group": "Fd-3m", "property": "formation and cohesive energy", "units": {"formation energy": "eV per atom", "cohesive energy": "eV per atom"}, "notes": ["The measured volume is a single paper's, mostly at room temperature, and other papers' can differ from it by 1 or 2%.", "These energies are for 0 K, without zero-point motion, and without spin–orbit coupling unless their method names it.", "The starting structure is a measured one from the Crystallography Open Database, with 14 atoms in the primitive cell.", "The ground states with a U are in r²SCAN+U (U = 1 eV on Cr) and PBE+U (U = 2.8 eV on Cr).", "Each ground state has the lowest of a few collinear magnetic orders, which needn't be the real crystal's.", "A method without structure_from relaxed the crystal itself. Its time sums all of its runs on this crystal, with any search of magnetic orders. A method with structure_from starts from that ground state, whose runs its time leaves out, and so does one with relaxed_again_from, which then relaxes the crystal by its own method. Runs on elements and free atoms, which many crystals share, are mostly left out too. Machines differ, so like runs' times can differ severalfold. K-points are counted before symmetry."], "calculated": {"learned potentials": [{"method": "PET-OMATPES (a learned potential that was trained on r²SCAN), at its own relaxed structure and not DFT's", "program": "UPET 0.3.1; MACE 0.3.16; ASE 3.30", "values": {"formation energy": -2.313}, "vCPU_hours": 0.35, "longest_run": "The learned potentials MACE-MPA-0, PET-MAD, PET-OMat and PET-OMATPES, relaxation in each (70 atoms): 1.9 min on 4 vCPUs (AMD EPYC)"}], "the local density approximation": [{"method": "LDA", "program": "our DFT code", "notes": ["Its PAW files were made for PBE, and in tests two programs' LDA formation energies typically differed by 0.01 eV per atom, and by 0.02 in oxides."], "values": {"formation energy": -2.072}, "magnetic_order": "antiferromagnetic", "vCPU_hours": 2.9, "longest_run": "Our DFT code, LDA relaxation (28 atoms, 150 k-points, spin-polarised, 9 steps): 3.1 min on 16 vCPUs (Intel Xeon)"}], "GGAs": [{"method": "BLYP", "program": "our DFT code", "values": {"formation energy": -2.007}, "magnetic_order": "antiferromagnetic", "vCPU_hours": 2.9, "longest_run": "Our DFT code, BLYP single point with band energies (28 atoms, 150 k-points, bands at 65 k-points, spin-polarised): 2.4 min on 16 vCPUs (Intel Xeon)"}, {"method": "PBE", "program": "VASP 6.6.1", "values": {"formation energy": -1.87}, "magnetic_order": "antiferromagnetic"}, {"method": "PBE", "program": "our DFT code", "values": {"formation energy": -1.867}, "magnetic_order": "antiferromagnetic", "vCPU_hours": 2.4, "longest_run": "Our DFT code, PBE single point with band energies (28 atoms, 150 k-points, bands at 65 k-points, spin-polarised): 3.9 min on 16 vCPUs (Intel Xeon)"}, {"method": "PBEsol", "program": "our DFT code", "values": {"formation energy": -1.897}, "magnetic_order": "antiferromagnetic", "vCPU_hours": 2.4, "longest_run": "Our DFT code, PBEsol single point with band energies (28 atoms, 150 k-points, bands at 19 k-points, spin-polarised): 1.9 min on 16 vCPUs (Intel Xeon)"}, {"method": "PBEsol", "program": "VASP 6.6.1", "values": {"formation energy": -1.904}, "magnetic_order": "antiferromagnetic"}, {"method": "revPBE", "program": "our DFT code", "values": {"formation energy": -1.749}, "magnetic_order": "antiferromagnetic", "vCPU_hours": 2.1, "longest_run": "Our DFT code, revPBE single point with band energies (28 atoms, 150 k-points, bands at 65 k-points, spin-polarised): 2.7 min on 16 vCPUs (Intel Xeon)"}, {"method": "RPBE", "program": "our DFT code", "values": {"formation energy": -1.746}, "magnetic_order": "antiferromagnetic", "vCPU_hours": 2.3, "longest_run": "Our DFT code, RPBE single point with band energies (28 atoms, 150 k-points, bands at 34 k-points, spin-polarised): 2.0 min on 16 vCPUs (Intel Xeon)"}], "GGAs with dispersion forces": [{"method": "BEEF-vdW", "program": "VASP 6.6.1", "values": {"formation energy": -1.925}, "magnetic_order": "antiferromagnetic"}, {"method": "optB86b-vdW", "program": "VASP 6.6.1", "values": {"formation energy": -2.024}, "magnetic_order": "antiferromagnetic"}, {"method": "optB88-vdW", "program": "VASP 6.6.1", "values": {"formation energy": -2.122}, "magnetic_order": "antiferromagnetic"}, {"method": "PBE+D3", "program": "our DFT code", "values": {"formation energy": -1.879}, "magnetic_order": "antiferromagnetic", "vCPU_hours": 2.2, "longest_run": "Our DFT code, PBE+D3 relaxation (28 atoms, 36 k-points, spin-polarised, 6 steps): 2.6 min on 16 vCPUs (Intel Xeon)"}, {"method": "rev-vdW-DF2", "program": "VASP 6.6.1", "values": {"formation energy": -2.01}, "magnetic_order": "antiferromagnetic"}, {"method": "revPBE+D3", "program": "our DFT code", "values": {"formation energy": -1.777}, "magnetic_order": "antiferromagnetic", "vCPU_hours": 1.6, "longest_run": "Our DFT code, revPBE+D3 relaxation (28 atoms, 36 k-points, spin-polarised, 6 steps): 1.9 min on 16 vCPUs (Intel Xeon)"}, {"method": "rVV10", "program": "VASP 6.6.1", "values": {"formation energy": -2.054}, "magnetic_order": "antiferromagnetic"}, {"method": "vdW-DF-cx", "program": "VASP 6.6.1", "values": {"formation energy": -1.96}, "magnetic_order": "antiferromagnetic"}, {"method": "vdW-DF2", "program": "VASP 6.6.1", "values": {"formation energy": -2.193}, "magnetic_order": "antiferromagnetic"}, {"method": "vdW-DF3-opt2", "program": "VASP 6.6.1", "values": {"formation energy": -2.038}, "magnetic_order": "antiferromagnetic"}, {"method": "BEEF-vdW, with its ensemble's spread", "program": "VASP 6.6.1", "relaxed_again_from": "r²SCAN+U", "magnetic_order_of_its_ground_state": "antiferromagnetic", "uncertainty_of_the_calculation": {"formation energy": 0.28}, "values": {"formation energy": -1.925}}], "meta-GGAs": [{"method": "LAK", "program": "VASP 6.6.1", "values": {"formation energy": -2.386}, "magnetic_order": "antiferromagnetic"}, {"method": "MS2", "program": "VASP 6.6.1", "values": {"formation energy": -2.155}, "magnetic_order": "antiferromagnetic"}, {"method": "revTPSS", "program": "VASP 6.6.1", "notes": ["In our tests this functional took one or more elements, which it isn't run on, to energies that seem too low by over 0.1 eV per atom. A compound could do the same."], "values": {"formation energy": -1.91}, "magnetic_order": "antiferromagnetic"}, {"method": "r²SCAN", "program": "our DFT code", "values": {"formation energy": -2.278, "cohesive energy": 5.11}, "magnetic_order": "antiferromagnetic", "vCPU_hours": 2.4, "longest_run": "Our DFT code, r²SCAN relaxation (28 atoms, 36 k-points, spin-polarised, 5 steps): 2.4 min on 16 vCPUs (Intel Xeon)"}, {"method": "r²SCAN", "program": "VASP 6.6.1", "values": {"formation energy": -2.29, "cohesive energy": 5.09}, "magnetic_order": "antiferromagnetic"}, {"method": "r²SCAN", "program": "ABINIT 10.8.3", "notes": ["With this program's PAW files, the formation energies of some oxides, nitrides and fluorides lay 0.04 to 0.07 eV per atom from another program's in tests."], "values": {"formation energy": -2.279}, "magnetic_order": "antiferromagnetic"}, {"method": "r²SCAN+D3", "program": "our DFT code", "values": {"formation energy": -2.291}, "magnetic_order": "antiferromagnetic", "vCPU_hours": 2.7, "longest_run": "Our DFT code, r²SCAN+D3 relaxation (28 atoms, 36 k-points, spin-polarised, 7 steps): 3.3 min on 16 vCPUs (Intel Xeon)"}, {"method": "r²SCAN+D4", "program": "our DFT code", "values": {"formation energy": -2.337}, "magnetic_order": "antiferromagnetic", "vCPU_hours": 2.3, "longest_run": "Our DFT code, r²SCAN+D4 relaxation (28 atoms, 36 k-points, spin-polarised, 8 steps): 2.2 min on 16 vCPUs (Intel Xeon)"}, {"method": "r²SCAN+rVV10", "program": "our DFT code", "values": {"formation energy": -2.322, "cohesive energy": 5.26}, "magnetic_order": "antiferromagnetic", "vCPU_hours": 2.2, "longest_run": "Our DFT code, r²SCAN+rVV10 single point with band energies (28 atoms, 150 k-points, bands at 65 k-points, spin-polarised): 2.8 min on 16 vCPUs (Intel Xeon)"}, {"method": "SCAN", "program": "VASP 6.6.1", "values": {"formation energy": -2.344}, "magnetic_order": "antiferromagnetic"}], "functionals with a Hubbard U": [{"method": "PBE+U", "program": "our DFT code", "is_fitted_to_such_measurements": true, "notes": ["The reference energies of O₂, F₂, Cl₂ and each metal with a U, and most values of U, were fitted to measured formation enthalpies, which may have included this crystal's."], "values": {"formation energy": -2.227}, "magnetic_order": "antiferromagnetic", "vCPU_hours": 1.9, "longest_run": "Our DFT code, PBE+U relaxation (28 atoms, 36 k-points, spin-polarised, 5 steps): 96 s on 16 vCPUs (Intel Xeon)"}, {"method": "r²SCAN+U", "program": "our DFT code", "is_fitted_to_such_measurements": true, "notes": ["The reference energies of O₂, F₂, Cl₂ and each metal with a U, and most values of U, were fitted to measured formation enthalpies, which may have included this crystal's."], "values": {"formation energy": -2.261}, "magnetic_order": "antiferromagnetic", "vCPU_hours": 3.0, "longest_run": "Our DFT code, r²SCAN+U single point with band energies (28 atoms, 150 k-points, bands at 65 k-points, spin-polarised): 3.0 min on 16 vCPUs (Intel Xeon)"}], "hybrid functionals": [{"method": "B3LYP", "program": "our DFT code", "values": {"formation energy": -2.33}, "magnetic_order": "antiferromagnetic", "vCPU_hours": 15, "longest_run": "Our DFT code, B3LYP relaxation (28 atoms, 32 k-points, spin-polarised, 5 steps): 27 min on 16 vCPUs (Intel Xeon)"}, {"method": "HSE06", "program": "our DFT code", "values": {"formation energy": -2.208}, "magnetic_order": "antiferromagnetic", "vCPU_hours": 14, "longest_run": "Our DFT code, HSE06 relaxation (28 atoms, 32 k-points, spin-polarised, 4 steps): 19 min on 16 vCPUs (Intel Xeon)"}, {"method": "HSE06+D3", "program": "our DFT code", "values": {"formation energy": -2.226}, "magnetic_order": "antiferromagnetic", "vCPU_hours": 11, "longest_run": "Our DFT code, HSE06+D3 relaxation (28 atoms, 32 k-points, spin-polarised, 4 steps): 13 min on 16 vCPUs (Intel Xeon)"}, {"method": "HSEsol", "program": "our DFT code", "values": {"formation energy": -2.281}, "magnetic_order": "antiferromagnetic", "vCPU_hours": 12, "longest_run": "Our DFT code, HSEsol single point (28 atoms, 32 k-points, spin-polarised): 9.9 min on 16 vCPUs (Intel Xeon)"}, {"method": "PBE0", "program": "our DFT code", "values": {"formation energy": -2.218}, "magnetic_order": "antiferromagnetic", "vCPU_hours": 11, "longest_run": "Our DFT code, PBE0 relaxation (28 atoms, 32 k-points, spin-polarised, 4 steps): 9.3 min on 16 vCPUs (Intel Xeon)"}, {"method": "r²SCAN0", "program": "our DFT code", "values": {"formation energy": -2.44}, "magnetic_order": "antiferromagnetic", "vCPU_hours": 13, "longest_run": "Our DFT code, r²SCAN0 relaxation (28 atoms, 32 k-points, spin-polarised, 4 steps): 15 min on 16 vCPUs (Intel Xeon)"}, {"method": "r²SCANh", "program": "our DFT code", "values": {"formation energy": -2.355}, "magnetic_order": "antiferromagnetic", "vCPU_hours": 16, "longest_run": "Our DFT code, r²SCANh relaxation (28 atoms, 32 k-points, spin-polarised, 4 steps): 23 min on 16 vCPUs (Intel Xeon)"}]}, "without_a_value": [{"methods": ["AM05 in VASP"], "why": "It ran, and gave no value of this that we count. Its report says: Elemental O couldn't be calculated in AM05, so there is no formation energy."}, {"methods": ["r²SCAN-L in VASP"], "why": "Our set-up doesn't run it."}, {"methods": ["OFR2 in VASP"], "why": "Our set-up doesn't run it."}, {"methods": ["AFQMC on cohesion"], "why": "Our set-up doesn't run it: As it's set up here, AFQMC walks closed shells at one k-point, so it takes only an insulator without moments, and this crystal isn't one."}, {"methods": ["diffusion Monte Carlo on cohesion"], "why": "Our set-up doesn't run it: As it's set up here, diffusion Monte Carlo takes only an insulator without moments, and this crystal isn't one."}, {"methods": ["the RPA on formation and cohesion"], "why": "It gave no result. On the k-mesh that its cell needs, one of the RPA's runs could outlast the 20 hours on 32 vCPUs that a run is given here."}]}